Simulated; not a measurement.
{"formula": "ScTiNi2Sn2", "space_group": "R3m", "property": "surface energy and work function", "of": {"face": "(0 1 -1 2)", "terminations": ["ScTi, with 2 Ni at 0.86 Å beneath it as cut", "2 Sn, with 2 Ni at 0.87 Å beneath it as cut"]}, "method": {"name": "r²SCAN on a slab", "program": "dft", "known_error": "In our r²SCAN tests, work functions were 0.2 eV too low on average and up to 0.7 (37 faces of 16 crystals), and five elements' mean surface energies within 21% of measurement; compounds' are untested."}, "notes": ["The slab has no spin, so any moment that Ni would take up at the face is left out.", "The surface stress is rough: in our test on one face of a metal, it went from 0.8 to 1.9 N/m with the mesh and the thickness.", "The cut breaks 9.5 Sc–Sn (3.02 to 3.05 Å), 9.5 Ti–Sn (2.97 to 2.99 Å), 6.4 Ni–Sn (2.59 to 2.60 Å), 3.2 Sc–Ni (2.64 Å) and 3.2 Ti–Ni (2.57 Å) bonds per nm², for the two new faces together.", "The slab's two sides differ, so its energy and stress are their means, and any pair of numbers is in the order of the terminations.", "The slab is bare and stoichiometric. A learned potential (PET-OMat) chose its cut and starting positions, from which r²SCAN relaxed it, with its middle held. A reconstruction may have been missed, and no other thickness was tried.", "The values leave out spin–orbit coupling."], "structure": {"cell": {"a": 4.242, "c": 20.988}, "sites": [["Sc", "3a", 0, 0, 0], ["Ti", "3a", 0, 0, 0.4977], ["Ni", "3a", 0, 0, 0.1266], ["Ni", "3a", 0, 0, 0.6196], ["Sn", "3a", 0, 0, 0.2464], ["Sn", "3a", 0, 0, 0.7512]], "relaxed_in": "r²SCAN", "starting_structure": "a calculated one from the Materials Project", "slab": {"atoms": 30, "thickness_A": 17.3, "surface_cell": {"a": 4.24, "b": 7.41, "gamma": 90.0}}}, "values": {"mean_surface_energy_J_per_m2": 1.63, "work_function_eV": [3.18, 4.65], "mean_tensile_surface_stress_averaged_over_directions_N_per_m": 0.3, "outer_atoms_move_out_from_slab_middle_A": [{"Ti": -0.32, "Sc": -0.06}, {"Sn": -0.16}]}, "ground_state": {"method": "r²SCAN", "program": "dft", "energy_above_hull_meV_per_atom": 6, "magnetic_order": "none"}, "run_times": {"this_property": ["The learned potential PET-OMat, first guess at the structure, which DFT may not use (6 atoms): 11 s on 4 vCPUs (AMD EPYC).", "The learned potential PET-OMat, screening and relaxations of candidate slabs, 3 runs (at most 112 atoms): from 53 s (1 face) to 2.6 min (13 faces) on 16 vCPUs (AMD EPYC), summing to 4.6 min.", "r²SCAN relaxation in a fixed cell (12 atoms, 81 k-points, cell with vacuum, 5 steps): 26 s on 4 vCPUs (Intel Xeon 6975P-C).", "r²SCAN relaxation in a fixed cell (30 atoms, 45 k-points, cell with vacuum, 4 steps): 5 s on one H100 GPU.", "r²SCAN single point, 3 runs: from 38 s (12 atoms, 169 k-points, cell with vacuum) to 3.8 min (6 atoms, 1,976 k-points) on 4 vCPUs (Intel Xeon), summing to 5.7 min.", "r²SCAN single point (30 atoms, 104 k-points, cell with vacuum): 5 s on one H100 GPU.", "r²SCAN relaxation in a fixed cell, 2 runs (cell with vacuum): 77 s (24 atoms, 45 k-points, 5 steps) and 1.8 min (48 atoms, 25 k-points, 7 steps) on 16 vCPUs.", "r²SCAN single point, 3 runs: from 48 s (12 atoms, 1,008 k-points) to 2.6 min (48 atoms, 56 k-points, cell with vacuum) on 16 vCPUs, summing to 5.7 min.", "r²SCAN single point (6 atoms, 1,872 k-points): 4.3 min on 4 vCPUs (Intel Xeon).", "Together these used 4.3 vCPU-hours and 11 s of an H100.", "These runs were for 4 cuts of its faces together."]}}